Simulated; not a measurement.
{"material": "amorphous Al₆₈Ti₂₂Si₁₀ oxide", "family": "silicate glasses and oxynitrides", "design": {"base": "Al", "second": "Ti", "second_percent": 22, "third": "Si", "third_percent": 10, "fourth": null, "fourth_percent": 0, "nitrogen": 0}, "nominal_atomic_percent": {"Al": 25.56, "O": 62.41, "Si": 3.76, "Ti": 8.27}, "method": "One cell of this glass, which learned potentials quenched from the melt and DFT then relaxed. One cell's values scatter about the glass's. Springs kept the hot anions from pairing. So fast a quench leaves more disorder than a real glass has, and the composition may really crystallise or unmix. VASP then calculated the cells in r²SCAN+rVV10 at one k-point, without spin. A cell counts as relaxed if no force is over 0.15 eV/Å. A learned potential proposes how the ions follow a strain or a field, and directions in which it slides are pinned. That can leave one cell's modulus a fifth too high. The moduli are Voigt's averages, an upper bound. Neighbours are counted within 1.32 times the cation's usual distance to its three nearest anions, and their means are over the cations. The mean bond length averages each kind of bond's median. The formation energy is from the elements' crystals and molecules, whose runs had their own cutoff and k-meshes, with no correction. The electrons' responses are plain r²SCAN's. The spectrum is of independent electrons on a finer mesh, with the empty bands raised by HSE06's shift. Tauc's line is fitted where α is 30,000 to 200,000 per cm, and no gap is given where it ends well below the cells' lowest transitions. The index is at 633 nm, from ε∞ in a finite field, with that spectrum's dispersion.", "check_against_measurements": {"summary": "Against measurements on dense films and bulk glasses of oxides and oxynitrides, this method's mean error, and its root-mean-square error in a change, were: density 1% low and 5% (45 cases); Young's modulus 18% low and 21% (29 cases); index 1% high and 3% (34 cases); dielectric constant κ 3% low and 37% (76 cases); Tauc gap 13% low and 23% (31 cases, and 1 with no value). Over amorphous materials of all sorts, they were 1% high and 2% for 50 bond lengths, and 1% high and 13% for 53 coordination numbers. No formation energy or thermal conductivity was compared.", "properties": {"density": {"bar": "met", "least_change_taken_as_resolved": "12%"}, "Young's modulus": {"bar": "missed, with an error in a change of 21% (23% among films), against a bar of 11% and 64% for predicting no change", "least_change_taken_as_resolved": "26%"}, "refractive index": {"bar": "missed, with an error in a change of 4.1% among films, against a bar of 3.5% and 19% for predicting no change", "least_change_taken_as_resolved": "7%"}, "dielectric constant κ": {"bar": "missed, with an error in a change of 37% (45% among films), against a bar of 15% and 90% for predicting no change", "least_change_taken_as_resolved": "57%"}, "Tauc gap": {"bar": "missed, with an error in a change of 23%, against a bar of 9% and 39% for predicting no change", "least_change_taken_as_resolved": "26%"}, "mean bond length": {"bar": "missed, with an error in a change of 2.7% among films, against a bar of 2% and 22% for predicting no change", "least_change_taken_as_resolved": "4%"}, "mean coordination number": {"bar": "missed, with an error in a change of 13% (15% among films), against a bar of 10% and 69% for predicting no change", "least_change_taken_as_resolved": "17%"}}}, "atoms_in_the_cell": {"Al": 26, "O": 63, "Si": 4, "Ti": 8}, "density_g_per_cm3": 3.326, "youngs_modulus_gpa": 140.726, "mean_coordination": 4.737, "mean_bond_length_angstrom": 1.831, "formation_energy_ev_per_atom": -3.197, "bulk_modulus_gpa": 116.238, "shear_modulus_gpa": 54.2, "failures": [], "structure_from_the_learned_potential": {"cubic_cell_side_angstrom": 10.333, "positions_angstrom": {"Al": [[9.792, 8.216, 1.21], [3.385, 8.708, 8.106], [7.841, 6.578, 3.312], [2.391, 3.192, 7.625], [3.392, 6.209, 0.075], [7.73, 1.307, 4.248], [1.761, 1.033, 9.146], [4.819, 1.069, 8.81], [2.981, 7.121, 5.453], [8.385, 8.773, 5.229], [1.869, 2.095, 2.233], [0.108, 10.162, 3.674], [3.603, 9.278, 0.331], [2.744, 4.963, 2.959], [5.121, 4.949, 4.432], [1.053, 5.881, 7.031], [1.771, 7.466, 2.204], [6.526, 9.174, 7.664], [8.782, 3.57, 0.203], [2.418, 0.585, 5.75], [5.606, 7.912, 4.887], [0.683, 9.054, 7.473], [5.367, 6.406, 7.308], [0.3, 6.508, 9.536], [4.515, 2.317, 4.105], [10.329, 6.056, 4.436]], "O": [[8.443, 9.932, 3.798], [3.198, 6.32, 1.793], [6.728, 8.791, 5.927], [5.83, 2.276, 7.964], [9.078, 7.408, 9.795], [10.256, 4.676, 5.677], [5.322, 9.85, 2.679], [2.292, 9.469, 6.768], [1.362, 3.024, 9.114], [4.682, 0.367, 0.168], [5.738, 6.284, 5.593], [3.94, 8.42, 4.612], [2.899, 8.964, 1.934], [2.039, 3.691, 1.385], [4.912, 9.794, 7.967], [1.268, 6.031, 3.201], [1.11, 7.49, 8.169], [1.841, 2.201, 6.256], [6.326, 8.566, 0.489], [2.544, 9.752, 9.328], [3.853, 7.305, 7.054], [8.864, 7.176, 4.684], [0.336, 8.568, 2.824], [3.263, 1.774, 8.354], [7.417, 3.982, 6.378], [2.418, 4.815, 7.121], [1.481, 3.076, 3.762], [7.846, 3.544, 1.64], [1.908, 5.508, 9.721], [0.893, 7.382, 0.674], [6.161, 1.877, 3.501], [3.547, 1.434, 2.595], [9.618, 2.534, 7.162], [5.702, 2.617, 0.336], [0.38, 0.325, 8.221], [7.921, 3.912, 9.026], [4.342, 4.808, 10.082], [5.483, 4.744, 7.841], [7.654, 0.98, 5.952], [6.495, 7.439, 8.253], [10.195, 1.013, 5.1], [9.562, 9.806, 0.634], [9.542, 9.205, 6.472], [4.202, 3.863, 3.241], [7.26, 0.566, 1.53], [6.505, 7.752, 3.442], [5.054, 3.442, 5.551], [9.135, 5.275, 3.183], [3.534, 5.792, 4.459], [6.752, 5.646, 0.237], [1.227, 6.951, 5.611], [8.251, 7.576, 1.834], [1.492, 1.131, 0.584], [9.442, 2.005, 0.056], [7.768, 10.203, 8.302], [4.006, 0.879, 5.037], [8.644, 2.839, 4.065], [3.858, 7.753, 9.718], [0.157, 1.187, 2.483], [10.01, 5.494, 8.087], [10.137, 4.693, 0.256], [6.774, 5.006, 3.575], [1.86, 10.187, 4.189]], "Si": [[8.071, 4.038, 3.123], [10.185, 0.892, 0.882], [1.308, 4.121, 10.324], [5.981, 3.465, 6.897]], "Ti": [[5.916, 4.169, 9.766], [8.903, 4.122, 7.431], [3.593, 9.938, 3.43], [0.33, 2.782, 5.128], [5.659, 1.324, 1.621], [8.945, 0.684, 7.194], [6.962, 9.138, 2.069], [7.306, 7.23, 10.043]]}}, "structure_relaxed_by_dft": {"cubic_cell_side_angstrom": 10.326, "positions_angstrom": {"Al": [[9.778, 8.199, 1.206], [3.448, 8.761, 8.108], [7.828, 6.563, 3.309], [2.407, 3.184, 7.666], [3.402, 6.156, 0.055], [7.713, 1.304, 4.247], [1.782, 1.022, 9.164], [4.893, 1.198, 8.983], [2.982, 7.132, 5.459], [8.39, 8.759, 5.235], [1.864, 2.082, 2.243], [0.118, 10.144, 3.691], [3.563, 9.208, 0.352], [2.733, 4.954, 2.949], [5.102, 4.98, 4.401], [1.042, 5.868, 7.018], [1.762, 7.439, 2.207], [6.533, 9.252, 7.662], [8.742, 3.572, 0.202], [2.455, 0.587, 5.764], [5.608, 7.941, 4.887], [0.702, 9.049, 7.484], [5.394, 6.455, 7.296], [0.297, 6.508, 9.523], [4.512, 2.335, 4.09], [10.317, 6.039, 4.423]], "O": [[8.436, 9.931, 3.813], [3.189, 6.291, 1.77], [6.728, 8.821, 5.927], [5.822, 2.329, 7.9], [9.065, 7.396, 9.793], [10.26, 4.675, 5.663], [5.335, 9.855, 2.707], [2.319, 9.471, 6.782], [1.327, 3.006, 9.119], [4.627, 0.29, 0.273], [5.737, 6.308, 5.575], [3.941, 8.434, 4.621], [2.886, 8.93, 1.968], [2.002, 3.678, 1.398], [4.944, 9.881, 8.053], [1.251, 6.002, 3.184], [1.079, 7.466, 8.148], [1.872, 2.187, 6.288], [6.306, 8.543, 0.512], [2.526, 9.712, 9.338], [3.877, 7.346, 7.051], [8.857, 7.159, 4.678], [0.331, 8.555, 2.826], [3.291, 1.802, 8.449], [7.437, 4.015, 6.324], [2.417, 4.806, 7.135], [1.506, 3.058, 3.784], [7.709, 3.559, 1.589], [1.892, 5.486, 9.72], [0.896, 7.382, 0.668], [6.151, 1.872, 3.488], [3.545, 1.439, 2.604], [9.647, 2.542, 7.131], [5.642, 2.404, 0.071], [0.396, 0.334, 8.219], [7.919, 3.851, 8.988], [4.323, 4.713, 10.076], [5.518, 4.792, 7.813], [7.66, 1.016, 5.96], [6.505, 7.501, 8.232], [10.191, 1.018, 5.109], [9.533, 9.794, 0.652], [9.556, 9.201, 6.466], [4.2, 3.874, 3.209], [7.244, 0.558, 1.519], [6.503, 7.755, 3.443], [5.052, 3.482, 5.509], [9.106, 5.249, 3.154], [3.516, 5.808, 4.446], [6.719, 5.622, 0.108], [1.229, 6.942, 5.597], [8.242, 7.554, 1.837], [1.488, 1.116, 0.601], [9.426, 2.019, 0.12], [7.808, 10.233, 8.316], [4.025, 0.889, 5.025], [8.628, 2.817, 4.0], [3.866, 7.713, 9.712], [0.167, 1.172, 2.504], [9.997, 5.468, 8.087], [10.093, 4.695, 0.273], [6.748, 5.013, 3.559], [1.867, 10.181, 4.211]], "Si": [[8.023, 4.022, 3.088], [10.175, 0.882, 0.904], [1.27, 4.106, 0.003], [5.992, 3.506, 6.841]], "Ti": [[5.892, 4.101, 9.674], [8.899, 4.116, 7.417], [3.592, 9.934, 3.428], [0.358, 2.772, 5.154], [5.641, 1.29, 1.613], [8.971, 0.702, 7.187], [6.973, 9.114, 2.073], [7.286, 7.232, 10.013]]}}, "run_times": ["melt and quench on the learned potential PET-MAD-S 1.6 (with VASP's single points, to correct its pressure), 6 runs (101 to 104 atoms): 3,014 to 10,109 s each on 4 vCPUs (AMD EPYC, Intel Xeon).", "r²SCAN+rVV10 relaxation in VASP, 6 runs (101 to 104 atoms): 365 to 1,616 s each on 16 vCPUs (AMD EPYC).", "r²SCAN response to a field in VASP, 4 runs (101 atoms): 551 to 1,311 s each on 16 vCPUs (AMD EPYC, Intel Xeon).", "r²SCAN+rVV10 force constants in VASP, 4 runs (101 atoms): 453 to 681 s each on 16 vCPUs (AMD EPYC).", "r²SCAN+rVV10 elastic constants in VASP, 6 runs (101 to 104 atoms): 713 to 1,171 s each on 16 vCPUs (AMD EPYC, Intel Xeon).", "HSE06 levels in VASP, 4 runs (101 atoms): 119 to 214 s each on 16 vCPUs (AMD EPYC, Intel Xeon).", "r²SCAN optical spectrum in VASP, 4 runs (101 atoms): 401 to 751 s each on 16 vCPUs (AMD EPYC, Intel Xeon)."]}